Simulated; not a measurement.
{"property": "capture of carriers at a defect's level", "host": "rutile TiO₂", "formula": "TiO2", "space_group": "P4_2/mnm", "defect": "Zn on a site of Ti", "symbol": "Zn_Ti", "level": "(-1/-2)", "series": ["Capture at the levels of Zn_Ti in rutile TiO₂", "Capture at the (-1/-2) level of Zn_Ti in rutile TiO₂, alone and with a neighbouring defect", "Capture at the (-1/-2) level of defects on a site of Ti in rutile TiO₂", "Capture at the (-1/-2) level of Zn on a cation's site, in several hosts"], "method": "Every value is calculated by DFT, and not measured, in our plane-wave PAW DFT code. Each is under its method's name: the screened hybrid HSE06; DD-r²SCAN, which is r²SCAN with a share of 1/ε∞ = 0.143 of unscreened exact exchange; the middle-range hybrid HISS; or plain r²SCAN, whose gap is too narrow. The cell has 144 sites, on r²SCAN's lattice, with one mean-value k-point and smooth cutoffs centred on 510 eV (HSE06 and HISS) and 540 eV (DD-r²SCAN and r²SCAN). Each charge's start came from a search of many sites, shapes and spins in r²SCAN and HSE06. HSE06 relaxed those starts. To find two states that a downhill path joins, one charge's structure is then given the other charge and relaxed. Each method relaxed both states at those spins, and followed each along the line through the minima, with closed shells kept unpolarised. Lower electronic states were searched for at both minima's structures, and not at the other points. The points take a looser SCF tolerance than the default, which moved a test's energy by under 0.2 meV. Where the carrier leaves its orbital on the defect, the difference of the two curves is extended as a straight line. Levels have Kumagai and Oba's correction (Phys. Rev. B 89, 195205), and count from that method's own band edges. The ions beyond the cell are added, as a second vibration that a point charge displaces, to the relaxation energies, Huang–Rhys factors, light, barriers and cross-sections. Cross-sections follow Alkauskas, Yan and Van de Walle (Phys. Rev. B 90, 075202), on each method's anharmonic curves. All take HSE06's electron–phonon coupling with the bands within 26 meV of the edge, uncorrected for the cell's charge, and a point charge's Sommerfeld factor at HSE06's harmonic mean mass. That analysis is by our own code. There is no spin–orbit coupling, dispersion term, vibrational entropy or narrowing of the gap by vibrations.", "lab_check": {"result": "This kind missed most of the marks that were set before it was compared with measurements. Only its levels passed. The figures are HSE06's, mostly for Si, Ge and GaN, and no gate oxide or silicon nitride was checked.", "levels": "Passed in HSE06 and DD-r²SCAN, and missed in the other two. 55 of 57 were found, and missed by 0.13 eV on average (10% of the gap), and by up to 0.67. DD-r²SCAN's missed by 0.13, HISS's by 0.18 and r²SCAN's by 0.28. Differences within a host missed by 0.14 eV, which is 90% of their mean size, though those over 0.2 eV had the right sign in 93% of pairs. The only three in oxides (Ga₂O₃ and ZnO) were all about 0.4 eV too shallow (34 to 71% of their depth). HSE06's gaps of GaN and AlN are 8% too narrow, and the other hybrids' 5 to 16% too wide. Oxides' gaps may be further off.", "relaxation_energies": "Missed. 20 were too large by 0.17 eV on average (53% of the measured mean), as an offset and not a factor, and the other hybrids' were larger still. In GaN about 0.07 eV of that comes from how the measured ones are defined. Changes within a host were good to 28%, and those over 0.1 eV had the right sign in 96% of pairs. Ten phonon energies were 37% too low, largely as they leave out the ions beyond the cell.", "light": "Missed. All 16 energies were too low, by 0.45 eV on average (17%; DD-r²SCAN's missed by 12% and HISS's by 11%) and by up to 1.3 in ZnO, though changes over 0.2 eV within a host all had the right sign. Ten widths in GaN were within 11% on average, but their order was unreliable.", "cross_sections": "Missed badly. 30 of 44 got a value. The 16 that release under three times their relaxation energy were off by a median factor of 10, and by up to 10⁵. The other 14 were off by a median factor of about 6,000, and by up to 10¹⁰ or more, nearly all too low, as were all 7 at attractive centres.", "barriers": "Missed. The cross-sections' own had a value for only 11, which missed by 0.02 eV on average, or as much as their size. Of the 16 classical barriers on the curves, 8 were under 0.1 eV, and the rest were 0.12 to 2.3 eV. So a high barrier or a small cross-section here doesn't show that the real capture is slow."}, "known_error": "A random sample, of 69 levels of 25 defects, was repeated in HSE06 in a cell about twice as large, at one k-point. In gaps over 2 eV the levels moved by 0.3% of the gap on average, the relaxation energies by 1.5% of their mean and the barriers by 5% of theirs. In narrower gaps those were 1.3%, 7% and 27%, the last mostly in a few cases. Cross-sections typically moved under twofold, but at worst by over 10⁵ (in Ge). By the later, fuller set of those repeats, about one in nine distances between the minima, and one in seven Huang–Rhys factors, moved by 10% or more. Searching 26 crossings in all coordinates changed their barriers by about 20% of their mean, and lowered 5 by over 0.1 eV. In a small cell, VASP's HSE06 repeated 172 sums of the two relaxation energies to 0.3% of their mean in the wider gaps, and to 0.5% in the narrower. In one more it ended in another electronic state, and was 55% higher. A barrier that rests on an extended curve is rough. Searching 47 defects again, with three times the random moves, found a state that was over 0.1 eV lower at 5 of their 154 stable charges (3%), all in oxides.", "definitions": "Q is the mass-weighted distance along the straight line from the higher charge's minimum (x = 0) to the lower's (x = 1). A charge's relaxation energy is its energy at the other's structure above its own minimum. Its phonon energy is from the cell's curvature along Q about that minimum, and its Huang–Rhys factor counts the phonons in its relaxation. A barrier on the curves is the least classical energy at which the two states meet, with the carrier at its band's edge. Tunnelling or a crossing off the line can make a real activation energy far lower, and a repulsive centre's field adds to it. Marcus's is (released − λ)²/4λ, for the mean relaxation energy λ, where the two are within twofold. A capture is inverted if it releases more than the final charge's relaxation energy. Light's energies are vertical ones, between the level and that band's edge. They're given where they lie in the gap and both charges keep the carrier on the defect, and don't show that it glows. A width is at half height, for a Gaussian. It takes one vibration along the line for all those in the cell, and so is narrower than they would give wherever soft and stiff ones both take part. A cross-section is for direct capture by many phonons alone, into one final structure, and is the coefficient over √(3kT/m), with the density-of-states mass. It leaves out capture through excited or hydrogen-like states, other vibrations, Auger capture and light, so a real one can be far larger. The carrier is taken to be in its band, though many oxides trap holes by themselves. A host's atom between the sites, with an empty site beside it, has sometimes just swung aside by about 1 Å, with its bonds whole. A small v is a vacancy.", "notes_with_values_in_HSE06_unless_they_name_another_method": ["This host has a very soft polar vibration, so its values depend more than most on the cell and the lattice.", "In this host HSE06 traps a hole with no defect, about 0.23 eV from its band's edge, and an electron about 0.21 eV from its own. So a defect binds one only by as much as its level is deeper than that.", "Some of these results are doubtful; see the notes after them."], "band_gap_eV": {"HSE06": 3.42, "DD-r²SCAN": 3.47, "HISS": 4.16, "r²SCAN": 2.22}, "level_above_valence_band_eV": {"HSE06": 0.32, "DD-r²SCAN": 0.39, "HISS": 0.88}, "distance_between_the_minima_u½Å": {"HSE06": 3.45, "DD-r²SCAN": 3.18, "HISS": 3.12}, "longest_move_of_an_atom_Å": {"HSE06": 0.27, "DD-r²SCAN": 0.26, "HISS": 0.27}, "part_of_each_relaxation_energy_from_ions_beyond_the_cell_eV": 0.26, "states": [{"charge": -1, "net_spin_μB": 1, "structure_in_HSE06": "One Zn lies on a 6-fold site of Ti, with 6 O at 2.05 to 2.11 Å.", "relaxation_is_a_rough_one_from_an_extended_curve_in": "HSE06, DD-r²SCAN and HISS", "relaxation_energy_eV": {"HSE06": 1.28, "DD-r²SCAN": 1.25, "HISS": 1.61}, "phonon_energy_meV": {"HSE06": 29, "DD-r²SCAN": 31, "HISS": 36}, "Huang_Rhys_factor": {"HSE06": 38.0, "DD-r²SCAN": 34.0, "HISS": 40.0}}, {"charge": -2, "net_spin_μB": 0, "structure_in_HSE06": "One Zn lies on a 6-fold site of Ti, with 6 O at 2.05 to 2.08 Å.", "relaxation_energy_eV": {"HSE06": 1.49, "DD-r²SCAN": 1.46, "HISS": 1.67}, "phonon_energy_meV": {"HSE06": 33, "DD-r²SCAN": 36, "HISS": 39}, "Huang_Rhys_factor": {"HSE06": 40.0, "DD-r²SCAN": 37.0, "HISS": 39.0}}], "electron_capture": {"reaction": "Zn_Ti(-1) + e⁻ → Zn_Ti(-2)", "centre": "repulsive", "energy_released_eV": {"HSE06": 3.1, "DD-r²SCAN": 3.09, "HISS": 3.28}, "Marcus's_barrier_eV": {"HSE06": 0.53, "DD-r²SCAN": 0.55, "HISS": 0.41}, "emitted_light_eV": {"HSE06": 1.61, "DD-r²SCAN": 1.62, "HISS": 1.61}, "its_width_at_0_K_eV": {"HSE06": 0.55, "DD-r²SCAN": 0.56, "HISS": 0.6}, "doubts_on_the_cross_section": "The coupling along the line is very weak, as it is where symmetry forbids it, so other vibrations, or a band just past the edge, may carry the capture.", "direct_multiphonon_cross_section_at_300_K_cm²": {"HSE06": 6e-24, "DD-r²SCAN": 5.4e-24, "HISS": 1.5e-23}, "its_range_among_the_hybrids_in_decades": 0.4, "in_HSE06": {"coupling_eV_per_u½Å": 0.0013, "coupling_taken_at": "Zn_Ti(-1)", "Sommerfeld_factor_at_300_K": 0.88, "coefficient_at_300_K_cm³_per_s": 7.4e-17, "cross_section_cm²": {"150 K": "under 1e-24", "450 K": 4.9e-23}, "its_activation_energy_near_300_K_eV": 0.12}}, "hole_capture": {"reaction": "Zn_Ti(-2) + h⁺ → Zn_Ti(-1)", "centre": "attractive", "energy_released_eV": {"HSE06": 0.32, "DD-r²SCAN": 0.39, "HISS": 0.88}, "barrier_rests_on_an_extended_curve_in": "HSE06, DD-r²SCAN and HISS", "Marcus's_barrier_eV": {"HSE06": 0.2, "DD-r²SCAN": 0.17, "HISS": 0.09}, "absorbed_light_that_frees_the_carrier_eV": {"HSE06": 1.81, "DD-r²SCAN": 1.85, "HISS": 2.55}, "doubts_on_the_cross_section": "An attractive centre often captures much faster through its hydrogen-like states.", "direct_multiphonon_cross_section_at_300_K_cm²": {"HSE06": 1.1e-16, "DD-r²SCAN": 4.2e-16, "HISS": 6.5e-15}, "its_range_among_the_hybrids_in_decades": 1.8, "in_HSE06": {"coupling_eV_per_u½Å": 0.073, "coupling_taken_at": "Zn_Ti(-1)", "Sommerfeld_factor_at_300_K": 1.6, "coefficient_at_300_K_cm³_per_s": 8.2e-10, "cross_section_cm²": {"150 K": 2.6e-18, "450 K": 6e-16}, "its_activation_energy_near_300_K_eV": 0.12}}, "agreement_between_methods": {"the_level_lies": {"in the gap's lower half": "HSE06, DD-r²SCAN and HISS"}, "the_lower_barrier_on_the_curves_is": {"the hole's": "HSE06, DD-r²SCAN and HISS"}, "the_electron's_capture_is": {"inverted": "HSE06, DD-r²SCAN and HISS"}, "the_hole's_capture_is": {"not inverted": "HSE06, DD-r²SCAN and HISS"}, "range_of_λ_among_the_hybrids_as_percent_of_its_mean": 20}, "atoms_in_HSE06": {"orbital_that_takes_the_carrier": "By Löwdin's projections at x = 0.5 and one k-point, which can make like atoms differ, it has 64% on O6 (mostly p), and 4% on the half of the atoms that is furthest from the defect.", "bonds_and_near_distances_that_change_most_Å_from_-1_to_-2": ["Ti2–O6 2.092 → 1.839", "Ti2–O9 1.847 → 2.084", "O6–Ti1 2.089 → 1.892", "Ti3–O10 2.112 → 1.965", "O7–Ti1 1.830 → 1.968", "O8–Ti3 1.880 → 2.000"], "columns": "atom | place at x = 0, in Å from the defect's middle | move to x = 1, in Å | moments at x = 0 and 1, in μB | Bader charges likewise", "nearest_atoms": ["Zn1 | 0.00 0.00 0.00 | 0.04 -0.03 -0.01 | 0.01 0.00 | 1.45 1.44", "O1 | -0.90 0.91 1.59 | 0.00 0.00 -0.01 | 0.00 0.00 | -1.19 -1.19", "O2 | -1.41 -1.49 -0.01 | -0.01 0.01 0.00 | 0.01 0.00 | -1.18 -1.18", "O3 | 1.49 1.41 -0.01 | 0.00 0.01 0.00 | 0.01 0.00 | -1.18 -1.18", "O4 | -0.91 0.91 -1.61 | 0.01 0.00 0.00 | 0.00 0.00 | -1.20 -1.19", "O5 | 0.97 -0.97 1.59 | 0.00 0.00 0.00 | 0.00 0.00 | -1.18 -1.19", "O6 | 0.98 -0.98 -1.59 | -0.01 0.01 -0.03 | 0.83 0.00 | -0.76 -1.19", "Ti1 | -0.04 0.11 -3.05 | 0.11 -0.09 0.10 | 0.00 0.00 | 2.44 2.45", "Ti2 | 2.44 -2.47 -1.45 | -0.17 0.20 -0.02 | -0.01 0.00 | 2.43 2.44", "O7 | -0.88 0.89 -4.48 | 0.02 -0.02 0.02 | 0.00 0.00 | -1.22 -1.23", "O8 | 0.93 -0.92 -4.47 | 0.01 -0.01 0.01 | 0.00 0.00 | -1.23 -1.24", "Ti3 | 2.23 -2.26 -4.41 | 0.07 -0.11 -0.05 | 0.00 0.00 | 2.45 2.45", "O9 | 3.76 -3.76 -1.49 | -0.02 0.02 -0.01 | 0.00 0.00 | -1.23 -1.23", "O10 | 3.75 -3.74 -4.43 | -0.01 0.01 -0.02 | 0.00 0.00 | -1.22 -1.24"]}, "curves_in_HSE06": {"columns": "x | Q in u½Å | the cell's energy in eV above its own minimum, of Zn_Ti(-1) | of Zn_Ti(-2). Brackets mark a point that the curve leaves out, as one charge's electrons are changing their state there or before it, and a dash one that wasn't obtained.", "points": ["-1.23 | -4.25 | 2.641 | 6.201", "-0.95 | -3.28 | 1.436 | 4.567", "-0.66 | -2.27 | 0.632 | 3.247", "-0.36 | -1.23 | 0.169 | 2.180", "0.00 | 0.00 | 0.000 | 1.230", "0.25 | 0.86 | 0.071 | 0.723", "0.50 | 1.73 | 0.262 | 0.340", "0.75 | 2.59 | (0.447) | 0.091", "1.00 | 3.45 | (0.393) | 0.000", "1.32 | 4.54 | (0.563) | 0.175", "1.57 | 5.43 | (1.014) | 0.634", "1.82 | 6.29 | (1.806) | 1.436", "2.06 | 7.13 | (3.000) | 2.641"]}, "host_crystal": {"primitive_cell_Å": ["0.0000 0.0000 2.9532", "4.5962 0.0000 0.0000", "0.0000 4.5962 0.0000"], "supercell_matrix": [[3, 0, 2], [-3, 2, 0], [-3, 0, 2]], "nearest_image_Å": 12.8, "means_over_directions_in_r²SCAN": {"optical_permittivity": 7.0, "static_permittivity": 562.0, "mean_longitudinal_optical_phonon_meV": 95}, "masses_of_one_band_and_valley_in_HSE06": {"electron": {"density_of_states": 0.89, "harmonic_mean": 0.84}, "hole": {"density_of_states": 2.6, "harmonic_mean": 2.6}}}, "notes_on_the_results": {"notes_with_values_in_HSE06_unless_they_name_another_method": ["Zn_Ti(-1) is never the lowest charge (a negative U), by at least 0.33 eV: 0 and -2 are equal at 0.65 eV from the valence band's edge.", "In r²SCAN a carrier spread over the cell on relaxing, so there are no values.", "With no defect, this host traps two holes in HSE06 as an O–O bond, and this level is little deeper than that, if at all. "]}, "run_times": ["HSE06 relaxation and search for lower electronic states in our DFT code, 3 runs (144 atoms): 32 to 35 s each on one H100.", "HSE06 in our DFT code: both charges' relaxations, the points of both curves, and the searches for lower electronic states (144 atoms): 166 s on one H100.", "HSE06 relaxation of the perfect supercell, and band edges in the primitive cell, in our DFT code (144 atoms): 18 s on one H200.", "HSE06 electron–phonon couplings with the band edges in our DFT code (144 atoms): 87 s on one H100.", "DD-r²SCAN in our DFT code: both charges' relaxations, the points of both curves, and the searches for lower electronic states (144 atoms): 206 s on one H100.", "DD-r²SCAN relaxation of the perfect supercell, and band edges in the primitive cell, in our DFT code (144 atoms): 30 s on one H200.", "HISS in our DFT code: both charges' relaxations, the points of both curves, and the searches for lower electronic states (144 atoms): 282 s on one H100.", "HISS relaxation of the perfect supercell, and band edges in the primitive cell, in our DFT code (144 atoms): 29 s on one H100.", "r²SCAN in our DFT code: both charges' relaxations, the points of both curves, and the searches for lower electronic states (144 atoms): 741 s on 32 vCPUs (Intel Xeon 6975P-C).", "r²SCAN relaxation of the perfect supercell, and band edges in the primitive cell, in our DFT code (144 atoms): 14 s on 32 vCPUs (AMD EPYC)."]}